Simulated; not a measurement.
{"formula": "Ni5Cu6Zn", "space_group": "Cmmm", "property": "orbital make-up of the electronic states", "method": {"name": "r²SCAN, with Löwdin's projections of the states", "program": "our DFT code", "known_error": "In our tests on 61 crystals, our DFT code and VASP agreed within 0.05 eV on a centre and 1 point on a share nine times in ten, but another choice of orbitals often changes a share by 10 to 60% of itself, and typically moves a centre by 0.1 eV, or by 0.3 for an early metal's d and 0.7 for a metal's p."}, "notes": ["Our DFT code projects the states on free atoms' orbitals, made orthogonal by Löwdin's method, and our own script averages over energy, so counts and shares are approximate.", "A shell's centre is the mean energy of the middle 80% of its filled states, over all its element's atoms, and its marks are the means around their 10% and 90% points. Its count includes its share of the bonds, so a formally empty shell has one too.", "In our tests against measurement (in arXiv:1505.05245 and arXiv:2007.11150), r²SCAN put the d states of Zn and Cd 1.6 to 3.2 eV too high.", "Energies are from the Fermi level, and states are counted down to −12 eV, or −17 for Zn 3d. A shell may have gaps between its marks, so its centre is a mean and needn't be a level. Weight in a distant band can pull a mark far out, and the centre too.", "Densities of states are of both spins, and are converged to about 5%, except beside narrow peaks and in dips. Those at the Fermi level are averaged over about 0.1 eV, so beside a steep edge they take in its tail.", "The rest of the states lies in shells that aren't named, such as most elements' outer s, or in no orbital, as between the atoms. Most metals' empty p shells aren't projected on, so their neighbours' counts and shares take in part of that weight."], "caution": "The crystal's structure or ground state is in some doubt; see the notes after the results.", "structure": {"cell": {"a": 3.971, "b": 11.913, "c": 5.631}, "sites": [["Ni", "2a", 0, 0, 0], ["Ni", "4i", 0, 0.3338, 0], ["Ni", "4j", 0, 0.3332, 0.5], ["Cu", "4l", 0, 0.5, 0.2451], ["Cu", "8n", 0, 0.1684, 0.2474], ["Zn", "2d", 0, 0, 0.5]], "relaxed_in": "r²SCAN", "starting_structure": "a calculated one from the Alexandria database"}, "values": {"filled_shells": {"Ni 3d": {"electrons_per_atom": 9.0, "centre_eV": -1.39, "lower_mark_eV": -3.6, "upper_mark_eV": -0.4}, "Cu 3d": {"electrons_per_atom": 9.8, "centre_eV": -2.9, "lower_mark_eV": -4.2, "upper_mark_eV": -1.1}, "Zn 3d": {"electrons_per_atom": 10.0, "centre_eV": -7.57, "lower_mark_eV": -7.7, "upper_mark_eV": -6.9}}, "states_at_the_fermi_level_per_eV_per_atom": 0.37, "mean_states_per_eV_per_atom_in_ranges_from_the_fermi_level": {"−1.5 to 0 eV": 2.38, "−0.3 to 0 eV": 1.0, "0 to 0.3 eV": 0.34, "0 to 1.5 eV": 0.35}, "shares_at_the_fermi_level_percent": {"Ni 3d": 60, "Cu 3d": 18, "the rest": 22}, "states_at_the_fermi_level_per_eV_per_atom_of_its_element": {"Ni 3d": 0.53, "Cu 3d": 0.13, "Zn 3d": 0.005}}, "ground_state": {"method": "r²SCAN", "program": "our DFT code", "energy_above_hull_meV_per_atom": 88, "magnetic_order": "none"}, "notes_on_the_results": {"notes": ["Within 1.5 eV of the Fermi level the density of states, per eV and atom and averaged over about 0.1 eV, is highest (3.48) at −1.00 eV. It stays above half of that from −1.53 to −0.23 eV, which reaches beyond those 1.5 eV. Within 1.5 eV of the Fermi level it is lowest (0.30) at the upper end of that range.", "The remaining notes are on the crystal's structure and ground state.", "Started from a learned potential's guess instead, DFT relaxes the crystal into another form, with space group Cmmm and 11.07 Å³ per atom, which is 32 meV per atom lower, and which the energy above the hull doesn't count."]}, "run_times": {"this_property": ["Our DFT code, r²SCAN single point with density of states (12 atoms, 700 k-points, 3,468-point k-mesh for the density of states): 84 s on 16 vCPUs (Intel Xeon)."]}}